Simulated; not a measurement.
{"formula": "Pd3PtSi2", "space_group": "Pmc2_1", "property": "optical response and colour of a metal", "method": {"name": "r²SCAN", "program": "dft", "known_error": "In our tests on 21 metals, its reflectance near 633 nm missed the measured one by 4 percentage points in the median, but by 19 to 28 in copper, TiN and AuAl₂, and in an earlier test by 38 in VN."}, "notes": ["The spectrum is that of independent particles, without local fields or spin–orbit coupling. The free electrons' damping isn't calculated, but taken as 0.1 eV. The transitions between bands are smeared by 0.1 eV, and their lifetimes, which would smooth peaks and dips, are left out.", "A reflectance is a flat surface's at normal incidence, and the colour is that of its mirror reflection in daylight. They and ε are means over polarisations. The film is free-standing and has that mean ε, and the sunlight is AM1.5G. The sphere is far smaller than the wavelength, and a value for a range is a mean over photon energy.", "The lowest plasmon is taken as the first energy at which ε₁ rises through zero with an ε₂ under 2, or under 5 if that zero is sharp. The strongest peak of energy loss can lie far higher. Over 8 eV ε₁ often grazes zero, so the plasmon can be many eV wide, and another zero could have counted. Its energy hasn't been tested against measurement."], "structure": {"cell": {"a": 3.707, "b": 7.323, "c": 6.306}, "sites": [["Pd", "2a", 0, 0.0863, 0], ["Pd", "2a", 0, 0.3229, 0.3979], ["Pd", "2b", 0.5, 0.1777, 0.6714], ["Pt", "2b", 0.5, 0.3993, 0.0603], ["Si", "2a", 0, 0.3735, 0.7881], ["Si", "2b", 0.5, 0.127, 0.2848]], "relaxed_in": "r²SCAN", "starting_structure": "a calculated one from the Alexandria database"}, "values": {"unscreened_plasma_energy_of_free_electrons_eV": 4.0, "least_unscreened_plasma_energy_over_polarisations_eV": 3.46, "polarisation_of_plasmon_and_onset": "along c", "lowest_plasmon_eV": 18.27, "interband_onset_eV": null, "reflectance_percent": {"450 nm": 50, "550 nm": 57, "633 nm": 54, "650 nm": 54}, "permittivity_at_633_nm": {"ε1": 5.6, "ε2": 25}, "interband_ε2": {"0.5 eV": 33, "0.75 eV": 17, "1 eV": 20, "1.25 eV": 23, "1.5 eV": 26, "2 eV": 25, "3 eV": 13, "5 eV": 7.7}, "colour_CIELAB": {"L*": 79, "a*": -3, "b*": 5, "C*": 5}, "sunlight_absorbed_by_an_opaque_piece_percent": 46, "daylight_through_a_10_nm_film_percent": 20, "width_of_hyperbolic_range_eV": 0.0, "absorption_of_a_small_sphere_in_water_um2_per_um3": {"400 to 700 nm": 14, "700 to 1350 nm": 4.8}, "mean_interband_ε2_from_800_to_2500_nm": 22}, "ground_state": {"method": "r²SCAN", "program": "dft", "energy_above_hull_meV_per_atom": 51, "magnetic_order": "none"}, "notes_on_the_results": {"notes": ["The free electrons' plasma energy is 4.00 eV (4.2 along a, 3.5 along b and 4.3 along c). The plasmon is given for light polarised along c, where the crystal conducts best. That polarisation's ε₁ first rises through zero at 0.88 eV, but with an ε₂ of 19 that is too damped to count as a plasmon. The lowest zero that is sharp, or has little loss, is the plasmon at 18.27 eV.", "Up to 8 eV, the mean ε₂ of the transitions between bands has a local peak of 27 at 1.5 eV. For light polarised along c, the ε₂ of the transitions between bands is already over 1 at 0.3 eV, the lowest energy that is looked at, so no onset is given. A clear window, in which it stays under 1 just above the plasmon, is looked for only where the plasmon lies under 5 eV.", "At 633 nm, depending on the polarisation, it reflects 56% along a, 54% along b and 52% along c, a contrast of 4 points.", "The absorption of a small sphere of it in water has no strong, clear peak between 0.5 and 5 eV, but rises to 54 μm² per μm³ by 5 eV. The sphere's plasmon needs ε₁ near −3.5 and a small ε₂.", "From 3.73 eV to 4.51 eV, ε₁ is negative for one polarisation and positive for another, and that is the widest of several such stretches. But to count as hyperbolic it has to be larger in size than ε₂ in both, and no such range is 0.05 eV wide. Within that stretch it comes nearest at 4.26 eV, where ε is 1.2 + 8.0i along a, −1.2 + 8.3i along b and 0.62 + 9.2i along c."]}, "run_times": {"this_property": ["r²SCAN single point with independent-particle optics (12 atoms, 360 k-points, 180-point k-mesh for the optics, 175 bands, k·p interpolation between the k-points): 2.5 min on 4 vCPUs (AMD EPYC)."]}}